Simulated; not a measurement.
{"formula": "Hg2CdTe2Se", "space_group": "Cmc2_1", "property": "surface energy and work function", "of": {"face": "(1 0 0)", "termination": "HgTe, with CdSe at 2.20 Å beneath it as cut"}, "method": {"name": "r²SCAN+rVV10 on a slab", "program": "dft", "known_error": "In our r²SCAN tests, work functions were 0.2 eV too low on average and up to 0.7 (37 faces of 16 crystals), and five elements' mean surface energies within 21% of measurement; compounds' are untested."}, "notes": ["The surface stress is rough: in our test on one face of a metal, it went from 0.8 to 1.9 N/m with the mesh and the thickness.", "The cut breaks 6.9 Hg–Te (2.81 Å) bonds per nm², for the two new faces together.", "The slab is bare and stoichiometric. A learned potential (PET-OMat) chose its cut and starting positions, from which r²SCAN+rVV10 relaxed it. A reconstruction may have been missed, and no other thickness was tried.", "The values leave out spin–orbit coupling."], "caution": "Some of these results are doubtful; see the notes after them.", "values": {"surface_energy_J_per_m2": 0.23, "work_function_eV": null, "tensile_surface_stress_averaged_over_directions_N_per_m": 0.5, "outer_atoms_move_out_from_slab_middle_A": {"Hg": -0.61, "Te": 0.23}}, "structure": {"cell": {"a": 13.534, "b": 7.8, "c": 7.412}, "sites": [["Hg", "8b", 0.162, 0.1741, 0], ["Cd", "4a", 0, 0.3512, 0.4734], ["Te", "8b", 0.1625, 0.1696, 0.6183], ["Se", "4a", 0, 0.3384, 0.1166]], "relaxed_in": "r²SCAN+rVV10", "starting_structure": "a calculated one from the Alexandria database", "slab": {"atoms": 24, "thickness_A": 13.5, "surface_cell": {"a": 7.41, "b": 7.8, "gamma": 90.0}}}, "ground_state": {"method": "r²SCAN+rVV10", "program": "dft", "energy_above_hull_meV_per_atom": 36, "magnetic_order": "none"}, "notes_on_the_results": {"notes": ["The crystal has next to no gap, but the slab has one of 1.05 eV, and its Fermi level is taken at the middle of that. So its levels are unreliable, and aren't given as values.", "The atoms of so soft a crystal can stay where the learned potential left them, with forces under the limit, so the outer atoms' moves are unsure.", "The remaining notes are on the crystal's structure and ground state.", "The ground state's bands, in r²SCAN+rVV10, touch or overlap only slightly, and that functional can close a real gap."]}, "run_times": {"this_property": ["The learned potential PET-OMat, first guess at the structure, which DFT may not use (12 atoms): 9 s on 4 vCPUs (AMD EPYC).", "The learned potential PET-OMat, screening and relaxations of candidate slabs, 3 runs (at most 112 atoms): from 80 s (1 face) to 5.0 min (12 faces) on 16 vCPUs (AMD EPYC), summing to 8.0 min.", "r²SCAN+rVV10 relaxation in a fixed cell, 5 runs (cell with vacuum): from 50 s (24 atoms, 25 k-points, 4 steps) to 7.2 min (48 atoms, 15 k-points, 10 steps) on 16 vCPUs, summing to 16 min.", "r²SCAN+rVV10 single point, 6 runs: from 44 s (24 atoms, 56 k-points, cell with vacuum) to 3.3 min (48 atoms, 28 k-points, cell with vacuum) on 16 vCPUs (AMD EPYC), summing to 11 min.", "r²SCAN+rVV10 single point, 2 runs: 2.0 min (12 atoms, 560 k-points) and 8.2 min (24 atoms, 56 k-points, cell with vacuum) on 4 vCPUs.", "r²SCAN+rVV10 single point with band energies (24 atoms, 56 k-points, bands at 16 k-points, cell with vacuum): 4.1 min on 4 vCPUs (Intel Xeon 6975P-C).", "r²SCAN+rVV10 single point with band energies, 2 runs (24 atoms, 56 k-points, cell with vacuum): 1.7 min (bands at 16 k-points) and 1.9 min (bands at 20 k-points) on 16 vCPUs (AMD EPYC).", "Together these used 11 vCPU-hours.", "These runs were for 5 cuts of its faces together."]}}